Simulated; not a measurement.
{"formula": "Ag14InBi", "space_group": "P4/mmm", "property": "plasma frequency and Fermi velocity", "method": {"name": "r²SCAN", "program": "The DFT code and BoltzTraP2 26.3.1", "known_error": "In our tests on 28 metals, its plasma frequencies missed the measured ones by 13% in the median and were mostly too high, most of all in the magnets Fe and FeSn, at 1.7 and 2.6 times the measured."}, "notes": ["BoltzTraP2 interpolated the bands from 1152 irreducible k-points. The sums over the Fermi surface are at 300 K, without spin–orbit coupling. The plasma frequency is Drude's, unscreened. All electrons are taken to have one mean free path λ, which isn't calculated. Correlations that make electrons heavier are left out."], "values": {"plasma_frequency_eV": 6.01, "rms_fermi_velocity_1e5_m_per_s": 9.29, "resistivity_times_mean_free_path_1e-16_ohm_m2": 13.7, "lowest_plasma_frequency_eV": 5.67, "highest_plasma_frequency_eV": 6.17, "resistivity_times_mean_free_path_along_best_axis_1e-16_ohm_m2": 12.8, "resistivity_times_mean_free_path_along_worst_axis_1e-16_ohm_m2": 16.0}, "structure": {"cell": {"a": 6.003, "c": 8.162}, "sites": [["Ag", "1a", 0, 0, 0], ["Ag", "1c", 0.5, 0.5, 0], ["Ag", "2e", 0, 0.5, 0.5], ["Ag", "2f", 0, 0.5, 0], ["Ag", "8r", 0.2458, 0.2458, 0.2393], ["In", "1b", 0, 0, 0.5], ["Bi", "1d", 0.5, 0.5, 0.5]], "relaxed_in": "r²SCAN", "starting_structure": "a calculated one from the Alexandria database"}, "ground_state": {"method": "r²SCAN", "program": "dft", "energy_above_hull_meV_per_atom": 43, "magnetic_order": "none"}, "notes_on_the_results": {"notes": ["The plasma frequency is 6.17 eV in the ab plane and 5.67 along c, with a root mean square of 6.01. On their own k-mesh, these sums have 0.29 states per eV and atom at the Fermi level.", "The resistivity times λ is 12.8 × 10⁻¹⁶ Ω m² in the ab plane and 16.0 along c, with a harmonic mean of 13.7."]}, "run_times": {"this_property": ["r²SCAN single point with band energies, 10 runs (16 atoms, 150 k-points): from 14 s (bands at 39 k-points) to 1.9 min (bands at 320 k-points) on 16 vCPUs (Intel Xeon), summing to 11 min.", "BoltzTraP2, band interpolation and Boltzmann transport, 5 runs (16 atoms): from 9 s (8 bands, 39 irreducible k-points) to 18 s (8 bands, 1,152 irreducible k-points) on 4 vCPUs (Intel Xeon), summing to 60 s.", "Together these used 2.9 vCPU-hours."]}}